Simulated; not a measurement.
{"formula": "SrSc2S4", "space_group": "Pnma", "property": "infrared spectrum", "method": {"name": "r²SCAN, from the harmonic vibrations at Γ and the Born charges", "program": "dft", "known_error": "In our tests of r²SCAN on 200 measured infrared and Raman lines of 41 crystals, half of the frequencies were within 1.6% and nine in ten within 7%, soft ones worst, but no intensity was compared with a measurement."}, "notes": ["By symmetry, the optical modes are 14Ag + 7B1g + 14B2g + 7B3g, seen in Raman spectra alone; 13B1u + 6B2u + 13B3u, seen in infrared spectra alone; and 7Au, seen in neither.", "Only a few kinds of bond are examined in naming a mode's motion, so it may also stretch others.", "The lines are at their harmonic, transverse frequencies. Stability away from Γ wasn't calculated. Intensities are areas, averaged over directions and for a mole of the formula as it's written. A relative one has the largest as 100, and is null where symmetry forbids the line. Brackets give the direction of the field that is absorbed. Only the main shares of the kinetic energy are given.", "The remaining notes are on the crystal's structure and ground state.", "The gap in r²SCAN is typically 20 to 30% too narrow, by our tests."], "values": {"infrared_active_lines": 32, "strongest_line_cm-1": 229, "its_intensity_km_per_mol": 957, "total_intensity_km_per_mol": 4777, "highest_polar_longitudinal_frequency_cm-1": 397, "lines": [{"frequency_cm-1": 70, "symmetry": "Ag", "relative_intensity": null, "raman_active": true, "kinetic_energy": "Sr 43%, S 32%, Sc 26%"}, {"frequency_cm-1": 72, "symmetry": "B3u (∥ a)", "relative_intensity": 0, "raman_active": false, "kinetic_energy": "Sr 39%, S 34%, Sc 26%"}, {"frequency_cm-1": 75, "symmetry": "Au", "relative_intensity": null, "raman_active": false, "kinetic_energy": "Sr 35%, S 34%, Sc 31%"}, {"frequency_cm-1": 77, "symmetry": "B1u (∥ c)", "relative_intensity": 0, "raman_active": false, "kinetic_energy": "Sr 47%, S 27%, Sc 26%"}, {"frequency_cm-1": 81, "symmetry": "B1g", "relative_intensity": null, "raman_active": true, "kinetic_energy": "Sr 66%, S 19%, Sc 15%"}, {"frequency_cm-1": 84, "symmetry": "Au", "relative_intensity": null, "raman_active": false, "kinetic_energy": "Sc 55%, S 37%"}, {"frequency_cm-1": 88, "symmetry": "B3u (∥ a)", "relative_intensity": 0, "raman_active": false, "kinetic_energy": "S 41%, Sc 33%, Sr 25%"}, {"frequency_cm-1": 90, "symmetry": "B3g", "relative_intensity": null, "raman_active": true, "kinetic_energy": "Sr 87%"}, {"frequency_cm-1": 93, "symmetry": "Ag", "relative_intensity": null, "raman_active": true, "kinetic_energy": "Sr 81%"}, {"frequency_cm-1": 97, "symmetry": "B2g", "relative_intensity": null, "raman_active": true, "kinetic_energy": "Sr 70%, Sc 16%"}, {"frequency_cm-1": 101, "symmetry": "B2u (∥ b)", "relative_intensity": 0, "raman_active": false, "kinetic_energy": "Sc 64%, S 36%"}, {"frequency_cm-1": 104, "symmetry": "Au", "relative_intensity": null, "raman_active": false, "kinetic_energy": "Sr 52%, Sc 29%, S 20%"}, {"frequency_cm-1": 108, "symmetry": "B1u (∥ c)", "relative_intensity": 0, "raman_active": false, "kinetic_energy": "Sc 37%, S 35%, Sr 28%"}, {"frequency_cm-1": 111, "symmetry": "B1g", "relative_intensity": null, "raman_active": true, "kinetic_energy": "Sc 50%, S 28%, Sr 22%"}, {"frequency_cm-1": 111, "symmetry": "B2g", "relative_intensity": null, "raman_active": true, "kinetic_energy": "Sr 77%"}, {"frequency_cm-1": 114, "symmetry": "B2u (∥ b)", "relative_intensity": 0, "raman_active": false, "kinetic_energy": "Sr 68%, Sc 24%"}, {"frequency_cm-1": 114, "symmetry": "B3g", "relative_intensity": null, "raman_active": true, "kinetic_energy": "Sc 71%, S 28%"}, {"frequency_cm-1": 115, "symmetry": "Ag", "relative_intensity": null, "raman_active": true, "kinetic_energy": "Sr 41%, Sc 31%, S 27%"}, {"frequency_cm-1": 123, "symmetry": "B3g", "relative_intensity": null, "raman_active": true, "kinetic_energy": "Sc 62%, S 30%"}, {"frequency_cm-1": 126, "symmetry": "B2g", "relative_intensity": null, "raman_active": true, "kinetic_energy": "S 67%, Sc 30%"}, {"frequency_cm-1": 130, "symmetry": "B1g", "relative_intensity": null, "raman_active": true, "kinetic_energy": "Sc 73%, S 19%"}, {"frequency_cm-1": 134, "symmetry": "B3u (∥ a)", "relative_intensity": 11, "raman_active": false, "kinetic_energy": "Sr 57%, S 26%, Sc 17%"}, {"frequency_cm-1": 143, "symmetry": "B1u (∥ c)", "relative_intensity": 12, "raman_active": false, "kinetic_energy": "Sr 66%, S 23%"}, {"frequency_cm-1": 152, "symmetry": "B3u (∥ a)", "relative_intensity": 8, "raman_active": false, "kinetic_energy": "S 45%, Sr 30%, Sc 25%"}, {"frequency_cm-1": 153, "symmetry": "B1u (∥ c)", "relative_intensity": 1, "raman_active": false, "kinetic_energy": "S 50%, Sc 44%"}, {"frequency_cm-1": 155, "symmetry": "B2g", "relative_intensity": null, "raman_active": true, "kinetic_energy": "S 41%, Sc 36%, Sr 23%"}, {"frequency_cm-1": 164, "symmetry": "B1u (∥ c)", "relative_intensity": 3, "raman_active": false, "kinetic_energy": "S 95%"}, {"frequency_cm-1": 169, "symmetry": "Ag", "relative_intensity": null, "raman_active": true, "kinetic_energy": "S 62%, Sc 35%"}, {"frequency_cm-1": 178, "symmetry": "B2g", "relative_intensity": null, "raman_active": true, "kinetic_energy": "S 64%, Sc 35%"}, {"frequency_cm-1": 179, "symmetry": "B3u (∥ a)", "relative_intensity": 13, "raman_active": false, "kinetic_energy": "S 82%, Sc 17%"}, {"frequency_cm-1": 180, "symmetry": "B1u (∥ c)", "relative_intensity": 4, "raman_active": false, "kinetic_energy": "S 49%, Sc 30%, Sr 20%"}, {"frequency_cm-1": 180, "symmetry": "Ag", "relative_intensity": null, "raman_active": true, "kinetic_energy": "S 81%, Sr 15%"}, {"frequency_cm-1": 188, "symmetry": "B3u (∥ a)", "relative_intensity": 0, "raman_active": false, "kinetic_energy": "S 55%, Sc 30%, Sr 16%"}, {"frequency_cm-1": 188, "symmetry": "B2g", "relative_intensity": null, "raman_active": true, "kinetic_energy": "S 57%, Sc 27%, Sr 17%"}, {"frequency_cm-1": 191, "symmetry": "Ag", "relative_intensity": null, "raman_active": true, "kinetic_energy": "S 53%, Sc 41%"}, {"frequency_cm-1": 208, "symmetry": "Ag", "relative_intensity": null, "raman_active": true, "kinetic_energy": "Sc 53%, S 43%"}, {"frequency_cm-1": 211, "symmetry": "B2u (∥ b)", "relative_intensity": 28, "raman_active": false, "kinetic_energy": "S 93%", "motion": "stretches Sc–S"}, {"frequency_cm-1": 212, "symmetry": "Au", "relative_intensity": null, "raman_active": false, "kinetic_energy": "S 88%", "motion": "stretches Sc–S"}, {"frequency_cm-1": 213, "symmetry": "B3u (∥ a)", "relative_intensity": 3, "raman_active": false, "kinetic_energy": "S 75%, Sc 24%"}, {"frequency_cm-1": 213, "symmetry": "B1g", "relative_intensity": null, "raman_active": true, "kinetic_energy": "S 82%, Sc 17%", "motion": "stretches Sc–S"}, {"frequency_cm-1": 214, "symmetry": "B3g", "relative_intensity": null, "raman_active": true, "kinetic_energy": "S 80%, Sc 18%", "motion": "stretches Sc–S"}, {"frequency_cm-1": 218, "symmetry": "B1u (∥ c)", "relative_intensity": 33, "raman_active": false, "kinetic_energy": "S 75%, Sc 24%"}, {"frequency_cm-1": 219, "symmetry": "B2u (∥ b)", "relative_intensity": 39, "raman_active": false, "kinetic_energy": "S 77%, Sc 23%", "motion": "stretches Sc–S"}, {"frequency_cm-1": 222, "symmetry": "Au", "relative_intensity": null, "raman_active": false, "kinetic_energy": "S 67%, Sc 31%", "motion": "stretches Sc–S"}, {"frequency_cm-1": 224, "symmetry": "B2g", "relative_intensity": null, "raman_active": true, "kinetic_energy": "S 57%, Sc 42%"}, {"frequency_cm-1": 227, "symmetry": "Au", "relative_intensity": null, "raman_active": false, "kinetic_energy": "S 89%", "motion": "stretches Sc–S"}, {"frequency_cm-1": 228, "symmetry": "B3g", "relative_intensity": null, "raman_active": true, "kinetic_energy": "S 90%", "motion": "stretches Sc–S"}, {"frequency_cm-1": 229, "symmetry": "B2u (∥ b)", "relative_intensity": 100, "raman_active": false, "kinetic_energy": "S 76%, Sc 21%", "motion": "stretches Sc–S"}, {"frequency_cm-1": 232, "symmetry": "Ag", "relative_intensity": null, "raman_active": true, "kinetic_energy": "S 82%, Sc 15%"}, {"frequency_cm-1": 232, "symmetry": "B1g", "relative_intensity": null, "raman_active": true, "kinetic_energy": "S 82%, Sc 15%", "motion": "stretches Sc–S"}, {"frequency_cm-1": 236, "symmetry": "B1g", "relative_intensity": null, "raman_active": true, "kinetic_energy": "S 97%", "motion": "stretches Sc–S"}, {"frequency_cm-1": 239, "symmetry": "B3g", "relative_intensity": null, "raman_active": true, "kinetic_energy": "S 92%", "motion": "stretches Sc–S"}, {"frequency_cm-1": 240, "symmetry": "B2g", "relative_intensity": null, "raman_active": true, "kinetic_energy": "S 88%"}, {"frequency_cm-1": 241, "symmetry": "Au", "relative_intensity": null, "raman_active": false, "kinetic_energy": "S 65%, Sc 35%", "motion": "stretches Sc–S"}, {"frequency_cm-1": 242, "symmetry": "B2u (∥ b)", "relative_intensity": 24, "raman_active": false, "kinetic_energy": "S 67%, Sc 33%", "motion": "stretches Sc–S"}, {"frequency_cm-1": 245, "symmetry": "B3g", "relative_intensity": null, "raman_active": true, "kinetic_energy": "S 70%, Sc 30%", "motion": "stretches Sc–S"}, {"frequency_cm-1": 246, "symmetry": "B1g", "relative_intensity": null, "raman_active": true, "kinetic_energy": "S 73%, Sc 26%", "motion": "stretches Sc–S"}, {"frequency_cm-1": 248, "symmetry": "Ag", "relative_intensity": null, "raman_active": true, "kinetic_energy": "S 73%, Sc 26%", "motion": "stretches Sc–S"}, {"frequency_cm-1": 248, "symmetry": "B2g", "relative_intensity": null, "raman_active": true, "kinetic_energy": "S 65%, Sc 35%", "motion": "stretches Sc–S"}, {"frequency_cm-1": 249, "symmetry": "B3u (∥ a)", "relative_intensity": 29, "raman_active": false, "kinetic_energy": "S 65%, Sc 35%", "motion": "stretches Sc–S"}, {"frequency_cm-1": 257, "symmetry": "B1u (∥ c)", "relative_intensity": 11, "raman_active": false, "kinetic_energy": "S 64%, Sc 36%", "motion": "stretches Sc–S"}, {"frequency_cm-1": 262, "symmetry": "Ag", "relative_intensity": null, "raman_active": true, "kinetic_energy": "S 60%, Sc 40%", "motion": "stretches Sc–S"}, {"frequency_cm-1": 266, "symmetry": "B2g", "relative_intensity": null, "raman_active": true, "kinetic_energy": "S 70%, Sc 29%"}, {"frequency_cm-1": 269, "symmetry": "B3u (∥ a)", "relative_intensity": 11, "raman_active": false, "kinetic_energy": "S 92%", "motion": "stretches Sc–S"}, {"frequency_cm-1": 272, "symmetry": "B1u (∥ c)", "relative_intensity": 58, "raman_active": false, "kinetic_energy": "S 72%, Sc 28%", "motion": "stretches Sc–S"}, {"frequency_cm-1": 278, "symmetry": "B1u (∥ c)", "relative_intensity": 44, "raman_active": false, "kinetic_energy": "S 66%, Sc 33%", "motion": "stretches Sc–S"}, {"frequency_cm-1": 284, "symmetry": "B3u (∥ a)", "relative_intensity": 58, "raman_active": false, "kinetic_energy": "Sc 53%, S 47%", "motion": "stretches Sc–S"}, {"frequency_cm-1": 293, "symmetry": "Ag", "relative_intensity": null, "raman_active": true, "kinetic_energy": "S 68%, Sc 30%", "motion": "stretches Sc–S"}, {"frequency_cm-1": 297, "symmetry": "Ag", "relative_intensity": null, "raman_active": true, "kinetic_energy": "S 83%, Sc 16%"}, {"frequency_cm-1": 301, "symmetry": "B2g", "relative_intensity": null, "raman_active": true, "kinetic_energy": "S 51%, Sc 49%", "motion": "stretches Sc–S"}, {"frequency_cm-1": 317, "symmetry": "B1u (∥ c)", "relative_intensity": 0, "raman_active": false, "kinetic_energy": "S 92%", "motion": "stretches Sc–S"}, {"frequency_cm-1": 321, "symmetry": "B2g", "relative_intensity": null, "raman_active": true, "kinetic_energy": "S 84%", "motion": "stretches Sc–S"}, {"frequency_cm-1": 329, "symmetry": "Ag", "relative_intensity": null, "raman_active": true, "kinetic_energy": "Sc 50%, S 49%", "motion": "stretches Sc–S"}, {"frequency_cm-1": 330, "symmetry": "B3u (∥ a)", "relative_intensity": 0, "raman_active": false, "kinetic_energy": "S 71%, Sc 28%", "motion": "stretches Sc–S"}, {"frequency_cm-1": 335, "symmetry": "B3u (∥ a)", "relative_intensity": 0, "raman_active": false, "kinetic_energy": "S 74%, Sc 25%", "motion": "stretches Sc–S"}, {"frequency_cm-1": 342, "symmetry": "B2g", "relative_intensity": null, "raman_active": true, "kinetic_energy": "S 67%, Sc 32%", "motion": "stretches Sc–S"}, {"frequency_cm-1": 345, "symmetry": "B1u (∥ c)", "relative_intensity": 0, "raman_active": false, "kinetic_energy": "S 52%, Sc 47%", "motion": "stretches Sc–S"}, {"frequency_cm-1": 358, "symmetry": "Ag", "relative_intensity": null, "raman_active": true, "kinetic_energy": "S 74%, Sc 25%", "motion": "stretches Sc–S"}, {"frequency_cm-1": 366, "symmetry": "B1u (∥ c)", "relative_intensity": 5, "raman_active": false, "kinetic_energy": "S 58%, Sc 42%", "motion": "stretches Sc–S"}, {"frequency_cm-1": 372, "symmetry": "B2g", "relative_intensity": null, "raman_active": true, "kinetic_energy": "S 64%, Sc 34%", "motion": "stretches Sc–S"}, {"frequency_cm-1": 374, "symmetry": "B3u (∥ a)", "relative_intensity": 0, "raman_active": false, "kinetic_energy": "S 51%, Sc 49%", "motion": "stretches Sc–S"}]}, "structure": {"cell": {"a": 11.692, "b": 3.793, "c": 13.707}, "sites": [["Sr", "4c", 0.2392, 0.25, 0.1661], ["Sc", "4c", 0.0598, 0.25, 0.3903], ["Sc", "4c", 0.0811, 0.25, 0.9014], ["S", "4c", 0.0863, 0.25, 0.5747], ["S", "4c", 0.2964, 0.25, 0.8398], ["S", "4c", 0.3777, 0.25, 0.5269], ["S", "4c", 0.4721, 0.25, 0.2844]], "relaxed_in": "r²SCAN", "starting_structure": "a measured one from the Crystallography Open Database"}, "ground_state": {"method": "r²SCAN", "program": "dft", "energy_above_hull_meV_per_atom": 0, "magnetic_order": "none"}, "notes_on_the_results": {"notes": ["The Born charges, as means over directions and each element's atoms, are 2.62 for Sr, 3.87 for Sc and −2.59 for S. A line's dipole needn't follow from the mean Born charges, since their principal values run from 3.06 to 4.51 for Sc and from −3.67 to −1.73 for S."]}, "run_times": {"this_property": ["r²SCAN DFPT Γ-point phonons, permittivity and Born charges with their ground state (28 atoms, 24 k-points, further k-points of its own for the field's response): 2.6 min on 16 vCPUs (AMD EPYC)."]}}